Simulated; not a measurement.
{"formula": "Y4PtSe2S", "space_group": "P2/m", "property": "optical response and colour of a metal", "method": {"name": "r²SCAN", "program": "dft", "known_error": "In our tests on 21 metals, its reflectance near 633 nm missed the measured one by 4 percentage points in the median, but by 19 to 28 in copper, TiN and AuAl₂, and in an earlier test by 38 in VN."}, "notes": ["The spectrum is that of independent particles, without local fields or spin–orbit coupling. The free electrons' damping isn't calculated, but taken as 0.1 eV. The transitions between bands are smeared by 0.1 eV, and their lifetimes, which would smooth peaks and dips, are left out.", "A reflectance is a flat surface's at normal incidence, and the colour is that of its mirror reflection in daylight. They and ε are means over polarisations. The film is free-standing and has that mean ε, and the sunlight is AM1.5G. The sphere is far smaller than the wavelength, and a value for a range is a mean over photon energy. The dip is the lowest clear local minimum from 390 to 750 nm, and its place is only rough.", "The lowest plasmon is taken as the first energy at which ε₁ rises through zero with an ε₂ under 2, or under 5 if that zero is sharp. The strongest peak of energy loss can lie far higher. Over 8 eV ε₁ often grazes zero, so the plasmon can be many eV wide, and another zero could have counted. Its energy hasn't been tested against measurement."], "structure": {"cell": {"a": 7.087, "b": 3.983, "c": 7.128, "beta": 109.24}, "sites": [["Y", "2m", 0.254, 0, 0.7645], ["Y", "2n", 0.2368, 0.5, 0.2298], ["Pt", "1a", 0, 0, 0], ["Se", "1f", 0, 0.5, 0.5], ["Se", "1g", 0.5, 0, 0.5], ["S", "1e", 0.5, 0.5, 0]], "relaxed_in": "r²SCAN", "starting_structure": "a calculated one from the Alexandria database"}, "values": {"unscreened_plasma_energy_of_free_electrons_eV": 2.77, "least_unscreened_plasma_energy_over_polarisations_eV": 2.52, "polarisation_of_plasmon_and_onset": "in the direction in which the crystal conducts best", "lowest_plasmon_eV": 12.47, "interband_onset_eV": null, "reflectance_percent": {"450 nm": 26, "550 nm": 27, "633 nm": 26, "650 nm": 28}, "permittivity_at_633_nm": {"ε1": 2.8, "ε2": 4.6}, "dip_in_reflectance": {"wavelength_nm": 400, "reflectance_percent": 21}, "interband_ε2": {"0.5 eV": 48, "0.75 eV": 30, "1 eV": 16, "1.25 eV": 9.1, "1.5 eV": 5.9, "2 eV": 4.6, "3 eV": 4.5, "5 eV": 7.0}, "colour_CIELAB": {"L*": 58, "a*": -2, "b*": 2, "C*": 2}, "sunlight_absorbed_by_an_opaque_piece_percent": 57, "daylight_through_a_10_nm_film_percent": 57, "width_of_hyperbolic_range_eV": 0.0, "absorption_of_a_small_sphere_in_water_um2_per_um3": {"400 to 700 nm": 19, "700 to 1350 nm": 15}, "mean_interband_ε2_from_800_to_2500_nm": 20}, "ground_state": {"method": "r²SCAN", "program": "dft", "energy_above_hull_meV_per_atom": 24, "magnetic_order": "none"}, "notes_on_the_results": {"notes": ["The free electrons' plasma energy is 2.77 eV (3.1 at 49° from c, 2.6 along b and 2.5 at 30° from a). The plasmon is given for light polarised in the direction in which the crystal conducts best. That polarisation's ε₁ first rises through zero at 1.68 eV, but with an ε₂ of 4.1 that is too damped to count as a plasmon. With such a loss a zero counts only if its width is under a fifth of its energy, and this one's width is 0.68 eV. The lowest zero that is sharp, or has little loss, is the plasmon at 12.47 eV.", "Up to 8 eV, the mean ε₂ of the transitions between bands has local peaks of 6.1 at 2.3 eV, 8.0 at 4.1 eV and 8.7 at 6.0 eV. For light polarised in the direction in which the crystal conducts best, the ε₂ of the transitions between bands is already over 1 at 0.3 eV, the lowest energy that is looked at, so no onset is given. A clear window, in which it stays under 1 just above the plasmon, is looked for only where the plasmon lies under 5 eV.", "At 633 nm, by axis, ε is −0.52 + 3.7i along b, 2.8 + 4.2i at 49° from c and 6.2 + 5.9i at 29° from a. Depending on the polarisation, the reflectance runs from 21 to 30%, a contrast of 10 points by the unrounded values.", "Between 0.5 and 5 eV, a small sphere of it in water absorbs with its most prominent peak at 1.74 eV, where its cross-section for each volume is 23 μm² per μm³ and ε is −3.4 + 5.1i for the polarisation that absorbs most. By 5 eV that cross-section has risen further, to 33. The sphere's plasmon needs ε₁ near −3.5 and a small ε₂.", "From 6.52 eV to 7.33 eV, ε₁ is negative for one polarisation and positive for another, and that is the widest of several such stretches. But to count as hyperbolic it has to be larger in size than ε₂ in both, and no such range is 0.05 eV wide. Within that stretch it comes nearest at 7.12 eV, where ε is −1.3 + 5.9i along b and 0.51 + 6.6i at 24° from c."]}, "run_times": {"this_property": ["r²SCAN single point with independent-particle optics (8 atoms, 324 k-points, 130 bands, k·p interpolation between the k-points): 2.2 min on 4 vCPUs (AMD EPYC)."]}}